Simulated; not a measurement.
{"formula": "CoCO3", "space_group": "R-3c", "property": "relaxed structure and ground state", "method": {"name": "r²SCAN+rVV10", "program": "dft", "in_general": "The crystal is relaxed with density functional theory in a plane-wave PAW code, using r²SCAN+rVV10, with spin. That is r²SCAN, a meta-GGA functional, with the nonlocal rVV10 term for dispersion forces. DFT starts from a learned potential's guess (PET-MAD or PET-OMat) where that lies near the starting structure, and from the starting structure too where the guess goes far. A few collinear magnetic orders are tried wherever a moment survives, and the relaxation keeps the starting symmetry unless such an order lowers it. All this is at 0 K, for perfectly ordered crystals, without zero-point energy, spin–orbit coupling or a Hubbard U."}, "structure": {"cell": {"a": 4.644, "c": 14.675}, "sites": [["Co", "6b", 0, 0, 0], ["C", "6a", 0, 0, 0.25], ["O", "18e", 0.2768, 0, 0.25]], "relaxed_in": "r²SCAN+rVV10", "starting_structure": "a measured one from the Crystallography Open Database", "before_relaxation": {"space_group": "R-3c", "cell": {"a": 4.662, "c": 14.963}, "sites": [["Co", "6b", 0, 0, 0], ["C", "6a", 0, 0, 0.25], ["O", "18e", 0.2766, 0, 0.25]]}}, "values": {"volume_Å3_per_atom": 9.14, "density_g_per_cm3": 4.32, "formation_energy_eV_per_atom": -1.426, "cohesive_energy_eV_per_atom": 5.68, "band_gap_eV": 1.51, "least_direct_gap_eV": 1.72, "magnetic_order": "antiferromagnetic", "net_spin_moment_μB_per_formula_unit": 0.0, "largest_atomic_spin_moment_μB": 2.58}, "measured": ["Measured at an unlisted temperature: a = 4.662 Å and c = 14.963 Å (Pertlik, Acta Crystallographica C, 1986; COD 9007713). The relaxed volume is 2.7% smaller. In the measured cell, the relaxed fractional coordinates put every atom within 0.01 Å of its measured place."], "notes_on_the_results": {"notes": ["Relaxed CoCO₃: space group R-3c, 10 atoms in the primitive cell, 9.14 Å³ per atom, 4.32 g/cm³", "Neighbours: Co has 6 O at 2.09 Å [CoO₆ octahedron]. C has 3 O at 1.29 Å. O has 1 C at 1.29 Å and 2 Co at 2.09 Å. The shortest Co–Co distance is 3.63 Å.", "Formation energy: −1.426 eV per atom, from ferromagnetic fcc Co (space group Fm-3m, lower in r²SCAN+rVV10 than its usual form), graphite (space group P6_3/mmc) and O₂ molecules.", "Cohesive energy: 5.68 eV per atom, from free atoms. The elements' own are Co 4.99, C 7.71, O 2.85. The calculated values leave out spin–orbit coupling, which lowers the cohesive energy of this crystal by 0.02 eV per atom, to 5.66. That estimate has only the changes in the elements' own cohesive energies.", "Magnetism: antiferromagnetic, with no net moment. Spins are opposed in all of the Co–Co pairs at 3.63 Å and in none at 4.64 Å. The spins form alternating (001) layers, 2.4 Å apart. The moments within atomic spheres, whose radii are about 0.4 of each atom's shortest bond and so grow with it, are Co ±2.58 μB.", "This is the lowest state found from seven collinear starts. On the structure relaxed from parallel spins, rougher runs with fewer k-points give the states these energies in meV per Co, by the share of Co–Co pairs that are opposed: this order (all at 3.63 Å and none at 4.64 Å), −10.5; 2/3 at 3.63 Å and 2/3 at 4.64 Å, −5.9; half at 3.63 Å and 2/3 at 4.64 Å, −5.8; 1/3 at 3.63 Å and 2/3 at 4.64 Å, −5.7; parallel, 0. With the full k-points, and relaxed only where that promised a gain, this state lies 10.4 meV per Co below parallel spins. Relaxing this order promised next to no gain, so its structure is the one to which the parallel start relaxed. The list leaves out further states, from −5.3 up.", "Band gap (r²SCAN+rVV10): 1.51 eV, indirect, from the zone-boundary point k = (0, 0.5, 1) to the zone-boundary point k = (0, 0, 1.5). The least direct gap is 1.72 eV, at the zone-boundary point k = (0, 0, 1.5). Here k is in the reciprocal axes of the conventional cell."]}, "run_times": {"this_calculation": ["r²SCAN+rVV10 single point, 8 runs: from 3 s (10 atoms, 108 k-points, light settings) to 40 s (10 atoms, 448 k-points, spin-polarised) on 4 vCPUs, summing to 1.9 min.", "r²SCAN+rVV10 single point, 4 runs (spin-polarised): from 6 s (20 atoms, 54 k-points, light settings) to 11 s (10 atoms, 448 k-points) on 16 vCPUs (AMD EPYC), summing to 31 s.", "r²SCAN+rVV10 relaxation (10 atoms, 108 k-points, spin-polarised, 5 steps): 13 s on 16 vCPUs (AMD EPYC).", "r²SCAN+rVV10 single point with band energies, 2 runs (10 atoms, 448 k-points, spin-polarised): 8 s (bands at 90 k-points) and 17 s (bands at 139 k-points) on 16 vCPUs.", "Together these used 26 vCPU-minutes."]}}